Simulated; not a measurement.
{"formula": "Ba3Fe2O6", "space_group": "I4/mmm", "property": "infrared spectrum", "method": {"name": "r²SCAN+U (U = 2.5 eV on Fe), from the harmonic vibrations at Γ and the Born charges, with those charges from Berry phases, and with the electronic permittivity in HSE06", "program": "dft", "known_error": "In our tests of r²SCAN on 200 measured infrared and Raman lines of 41 crystals, half of the frequencies were within 1.6% and nine in ten within 7%, soft ones worst, but no intensity was compared with a measurement; none of those tests was on a magnet."}, "notes": ["In our tests HSE06's electronic permittivity was 5% below the measured one in MnO, and 7 to 25% below PBEsol+U's in four oxides.", "By symmetry, the optical modes are 4A1g + B1g + 5Eg, seen in Raman spectra alone; 4A2u + 5Eu, seen in infrared spectra alone; and B2u, seen in neither.", "Only a few kinds of bond are examined in naming a mode's motion, so it may also stretch others.", "The magnetic order has less symmetry than the atoms, and the modes are averaged over its domains, so any splitting that it causes is left out.", "The lines are at their harmonic, transverse frequencies. Stability away from Γ wasn't calculated. Intensities are areas, averaged over directions and for a mole of the formula as it's written. A relative one has the largest as 100, and is null where symmetry forbids the line. Brackets give the direction of the field that is absorbed. Only the main shares of the kinetic energy are given.", "The remaining notes are on the crystal's structure and ground state.", "In our tests on oxides, the gap in r²SCAN with a U missed measured ones by 0.5 eV on average, and was about as often too wide as too narrow.", "r²SCAN+U can choose the wrong magnetic order, or give one to a crystal that really has none."], "structure": {"cell": {"a": 4.003, "c": 21.476}, "sites": [["Ba", "2a", 0, 0, 0], ["Ba", "4e", 0, 0, 0.1809], ["Fe", "4e", 0, 0, 0.3963], ["O", "4e", 0, 0, 0.3083], ["O", "8g", 0, 0.5, 0.0872]], "relaxed_in": "r²SCAN+U (U = 2.5 eV on Fe)", "starting_structure": "a calculated one, made by putting other elements into a structure from the Materials Project or the Crystallography Open Database and relaxing it with the learned potential PET-OMat"}, "values": {"infrared_active_lines": 9, "strongest_line_cm-1": 255, "its_intensity_km_per_mol": 3766, "total_intensity_km_per_mol": 9035, "highest_polar_longitudinal_frequency_cm-1": 638, "lines": [{"frequency_cm-1": 67, "symmetry": "Eg", "relative_intensity": null, "raman_active": true, "kinetic_energy": "Ba 70%, Fe 19%"}, {"frequency_cm-1": 91, "symmetry": "Eu (⊥ c)", "relative_intensity": 0, "raman_active": false, "kinetic_energy": "Ba 99%"}, {"frequency_cm-1": 124, "symmetry": "A1g", "relative_intensity": null, "raman_active": true, "kinetic_energy": "Ba 85%"}, {"frequency_cm-1": 151, "symmetry": "A2u (∥ c)", "relative_intensity": 6, "raman_active": false, "kinetic_energy": "Ba 67%, O 17%, Fe 16%"}, {"frequency_cm-1": 158, "symmetry": "Eg", "relative_intensity": null, "raman_active": true, "kinetic_energy": "Fe 41%, Ba 30%, O 30%"}, {"frequency_cm-1": 165, "symmetry": "Eu (⊥ c)", "relative_intensity": 14, "raman_active": false, "kinetic_energy": "Fe 40%, Ba 33%, O 27%"}, {"frequency_cm-1": 167, "symmetry": "A2u (∥ c)", "relative_intensity": 10, "raman_active": false, "kinetic_energy": "Ba 65%, Fe 20%, O 16%"}, {"frequency_cm-1": 188, "symmetry": "A1g", "relative_intensity": null, "raman_active": true, "kinetic_energy": "Fe 66%, O 19%"}, {"frequency_cm-1": 229, "symmetry": "B2u", "relative_intensity": null, "raman_active": false, "kinetic_energy": "O 100%"}, {"frequency_cm-1": 243, "symmetry": "Eu (⊥ c)", "relative_intensity": 52, "raman_active": false, "kinetic_energy": "O 76%, Fe 24%"}, {"frequency_cm-1": 248, "symmetry": "Eg", "relative_intensity": null, "raman_active": true, "kinetic_energy": "O 69%, Fe 31%"}, {"frequency_cm-1": 255, "symmetry": "Eu (⊥ c)", "relative_intensity": 100, "raman_active": false, "kinetic_energy": "O 81%, Fe 17%", "motion": "stretches Fe–O"}, {"frequency_cm-1": 264, "symmetry": "B1g", "relative_intensity": null, "raman_active": true, "kinetic_energy": "O 100%"}, {"frequency_cm-1": 265, "symmetry": "Eg", "relative_intensity": null, "raman_active": true, "kinetic_energy": "O 91%", "motion": "stretches Fe–O"}, {"frequency_cm-1": 378, "symmetry": "A2u (∥ c)", "relative_intensity": 20, "raman_active": false, "kinetic_energy": "O 64%, Fe 35%"}, {"frequency_cm-1": 425, "symmetry": "A1g", "relative_intensity": null, "raman_active": true, "kinetic_energy": "O 93%"}, {"frequency_cm-1": 446, "symmetry": "Eu (⊥ c)", "relative_intensity": 17, "raman_active": false, "kinetic_energy": "O 100%", "motion": "stretches Fe–O"}, {"frequency_cm-1": 449, "symmetry": "Eg", "relative_intensity": null, "raman_active": true, "kinetic_energy": "O 100%", "motion": "stretches Fe–O"}, {"frequency_cm-1": 574, "symmetry": "A2u (∥ c)", "relative_intensity": 19, "raman_active": false, "kinetic_energy": "O 87%", "motion": "stretches Fe–O"}, {"frequency_cm-1": 600, "symmetry": "A1g", "relative_intensity": null, "raman_active": true, "kinetic_energy": "O 81%, Fe 19%", "motion": "stretches Fe–O"}]}, "ground_state": {"method": "r²SCAN+U", "program": "dft", "energy_above_hull_meV_per_atom": 0, "magnetic_order": "antiferromagnetic"}, "notes_on_the_results": {"notes": ["The Born charges, as means over directions and each element's atoms, are 2.70 for Ba, 3.35 for Fe and −2.47 for O. A line's dipole needn't follow from the mean Born charges, since their principal values run from 2.30 to 3.86 for Ba, from 1.81 to 4.11 for Fe and from −3.73 to −1.80 for O."]}, "run_times": {"this_property": ["r²SCAN+U finite-difference Γ-point phonons with their ground state (22 atoms, 48 k-points, spin-polarised): 2.6 min on 16 vCPUs (AMD EPYC).", "r²SCAN+U single point with Berry-phase polarisation, 15 runs (22 atoms, 5×5×5 k-mesh, spin-polarised): 14 to 65 s each on 16 vCPUs (AMD EPYC), summing to 9.0 min.", "HSE06 single point (22 atoms, 24 k-points, spin-polarised): 33 s on 16 vCPUs (AMD EPYC).", "HSE06 DFPT permittivity and Born charges with their ground state (22 atoms, 24 k-points, further k-points of its own for the field's response, spin-polarised): 5.1 min on 32 vCPUs (AMD EPYC).", "Together these used 6.0 vCPU-hours."]}}